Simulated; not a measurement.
{"material": "amorphous Hf₀.₉Nb₀.₁O₂.₀₅ on 4H-SiC", "family": "amorphous insulators on GaN and silicon carbide", "design": {"channel": "4H-SiC", "host": "Hf", "guest": "Nb", "share": 0.1, "nitrogen": 0}, "what": "one periodic stack of amorphous Hf₀.₉Nb₀.₁O₂.₀₅ and 4H-SiC(0001), with two interfaces", "formula": "Hf32Nb4C120H24O86Si120", "method": "Quenched from the melt with the learned potential PET-MAD, and partly relaxed in r²SCAN with the channel's inner planes held. The barriers use this stack's line-up, HSE06 edges for the channel, and dielectric-dependent PBE0 edges for the vibrating glass. The channel is two mirrored halves, whose backs are capped with hydrogen and face each other across a gap.", "check_against_measurements": {"summary": "Barriers for holes were compared with 18 photoemission values from three groups, mostly of simple oxides on GaN. A change of insulator within one group's values was 0.63 eV off, against 1.03 eV for predicting no change, but among the metal oxides alone it was hardly better than predicting no change. Barriers for electrons failed the same check (1.6 eV off, no better than no change), and oxynitrides, the interface's own dipole and the other properties are unchecked.", "properties": {"barrier for holes": {"bar": "missed, with an error in a change of 0.63 eV, where 0.5 was allowed and predicting no change gives 1.03", "least_change_taken_as_resolved": "0.65 eV"}}, "failed": {"barrier for electrons": "an error in a change of 1.63 eV, against a bar of 0.50 and 1.60 for predicting no change"}}, "known_limit": "Against 12 measured cases on GaN and SiC, ten of this method's conduction edges were within about 0.8 eV, as often high as low. MgO's was about 3 eV too low, and that of an oxide of Al and Ti 1.5 eV too high. So a change in the barrier for electrons between insulators was no better than predicting none.", "caveats": ["By our own rule, a cell is partly crystallised if its cations' strongest Bragg peak is over half a perfect crystal's. Glassy ones have 0.15 to 0.4 of it, and some lie between.", "The hybrid's gaps of these glasses can miss those of real films by about 2 eV either way. Silica's is 9.9 eV against a measured 8.9 (Afanas'ev and Stesmans, 2000), and MgO's barriers on GaN are 2.3 eV for holes and 0.1 for electrons, against a measured 1.2 and 2.8 (Supardan and colleagues, 2019)."], "against_photoemission": "This very pair wasn't compared. In the check's HfO₂ on 4H-SiC, the insulator's conduction edge over the channel's valence edge is 0.23 eV above one group's measured value, and the barrier for holes is 0.57 eV above one group's measured value. This design may miss by another amount.", "quench_ps": 13.8, "partly_crystallised": false, "strongest_bragg_peak_of_the_cations": 0.226, "barriers_ev": {"electrons": 0.597, "holes": 2.147}, "r2scan_gap_at_one_k_point_ev": 2.198, "largest_force_left_ev_angstrom": 0.103, "structure_from_learned_potential": {"lattice_angstrom": [[9.228, 5.328, 0.0], [-9.228, 5.328, 0.0], [0.0, 0.0, 46.602]], "sites_fractional": [["Si", 0.9996, 0.5028, 0.5889], ["Si", 0.1667, 0.8405, 0.5896], ["Si", 0.9953, 0.9991, 0.5869], ["Si", 0.1664, 0.3347, 0.5888], ["Si", 0.3329, 0.6677, 0.5899], ["Si", 0.3381, 0.1742, 0.5885], ["Si", 0.5019, 0.5023, 0.5882], ["Si", 0.6645, 0.8375, 0.5884], ["Si", 0.4963, 0.9998, 0.5862], ["Si", 0.6696, 0.3364, 0.5894], ["Si", 0.8331, 0.6655, 0.588], ["Si", 0.8361, 0.1695, 0.5876], ["C", 0.1677, 0.672, 0.5764], ["C", 0.3318, 0.004, 0.5746], ["C", 0.1669, 0.1674, 0.5753], ["C", 0.333, 0.5014, 0.5755], ["C", 0.497, 0.833, 0.5744], ["C", 0.5033, 0.3363, 0.5745], ["C", 0.668, 0.6709, 0.5754], ["C", 0.8315, 0.0018, 0.5738], ["C", 0.6671, 0.1678, 0.5752], ["C", 0.8332, 0.5007, 0.5743], ["C", 0.9993, 0.8339, 0.5747], ["C", 0.0014, 0.3364, 0.5748], ["Si", 0.167, 0.6679, 0.535], ["Si", 0.3326, 0.0006, 0.534], ["Si", 0.167, 0.1671, 0.5343], ["Si", 0.333, 0.5003, 0.5346], ["Si", 0.4991, 0.8326, 0.534], ["Si", 0.5008, 0.3338, 0.5342], ["Si", 0.6669, 0.6674, 0.5344], ["Si", 0.8327, 0.0002, 0.5337], ["Si", 0.667, 0.1673, 0.5342], ["Si", 0.833, 0.4999, 0.5342], ["Si", 0.0, 0.833, 0.5341], ["Si", 0.0003, 0.334, 0.5342], ["C", 0.1667, 0.5, 0.5206], ["C", 0.3333, 0.8333, 0.5206], ["C", 0.1667, 1.0, 0.5206], ["C", 0.3333, 0.3333, 0.5206], ["C", 0.5, 0.6667, 0.5206], ["C", 0.5, 0.1667, 0.5206], ["C", 0.6667, 0.5, 0.5206], ["C", 0.8333, 0.8333, 0.5206], ["C", 0.6667, 1.0, 0.5206], ["C", 0.8333, 0.3333, 0.5206], ["C", 0.0, 0.6667, 0.5206], ["C", 0.0, 0.1667, 0.5206], ["Si", 0.1667, 0.5, 0.48], ["Si", 0.3333, 0.8333, 0.48], ["Si", 0.1667, 1.0, 0.48], ["Si", 0.3333, 0.3333, 0.48], ["Si", 0.5, 0.6667, 0.48], ["Si", 0.5, 0.1667, 0.48], ["Si", 0.6667, 0.5, 0.48], ["Si", 0.8333, 0.8333, 0.48], ["Si", 0.6667, 1.0, 0.48], ["Si", 0.8333, 0.3333, 0.48], ["Si", 0.0, 0.6667, 0.48], ["Si", 0.0, 0.1667, 0.48], ["C", 0.1667, 0.6667, 0.4665], ["C", 0.3333, 0.0, 0.4665], ["C", 0.1667, 0.1667, 0.4665], ["C", 0.3333, 0.5, 0.4665], ["C", 0.5, 0.8333, 0.4665], ["C", 0.5, 0.3333, 0.4665], ["C", 0.6667, 0.6667, 0.4665], ["C", 0.8333, 0.0, 0.4665], ["C", 0.6667, 0.1667, 0.4665], ["C", 0.8333, 0.5, 0.4665], ["C", 0.0, 0.8333, 0.4665], ["C", 0.0, 0.3333, 0.4665], ["Si", 0.1667, 0.6667, 0.4259], ["Si", 0.3333, 0.0, 0.4259], ["Si", 0.1667, 0.1667, 0.4259], ["Si", 0.3333, 0.5, 0.4259], ["Si", 0.5, 0.8333, 0.4259], ["Si", 0.5, 0.3333, 0.4259], ["Si", 0.6667, 0.6667, 0.4259], ["Si", 0.8333, 0.0, 0.4259], ["Si", 0.6667, 0.1667, 0.4259], ["Si", 0.8333, 0.5, 0.4259], ["Si", 0.0, 0.8333, 0.4259], ["Si", 0.0, 0.3333, 0.4259], ["C", 1.0, 0.5, 0.4126], ["C", 0.1667, 0.8333, 0.4126], ["C", 0.0, 0.0, 0.4126], ["C", 0.1667, 0.3333, 0.4126], ["C", 0.3333, 0.6667, 0.4126], ["C", 0.3333, 0.1667, 0.4126], ["C", 0.5, 0.5, 0.4126], ["C", 0.6667, 0.8333, 0.4126], ["C", 0.5, 1.0, 0.4126], ["C", 0.6667, 0.3333, 0.4126], ["C", 0.8333, 0.6667, 0.4126], ["C", 0.8333, 0.1667, 0.4126], ["Si", 1.0, 0.5, 0.3719], ["Si", 0.1667, 0.8333, 0.3719], ["Si", 0.0, 0.0, 0.3719], ["Si", 0.1667, 0.3333, 0.3719], ["Si", 0.3333, 0.6667, 0.3719], ["Si", 0.3333, 0.1667, 0.3719], ["Si", 0.5, 0.5, 0.3719], ["Si", 0.6667, 0.8333, 0.3719], ["Si", 0.5, 1.0, 0.3719], ["Si", 0.6667, 0.3333, 0.3719], ["Si", 0.8333, 0.6667, 0.3719], ["Si", 0.8333, 0.1667, 0.3719], ["C", 0.1667, 0.6667, 0.3584], ["C", 0.3333, 0.0, 0.3584], ["C", 0.1667, 0.1667, 0.3584], ["C", 0.3333, 0.5, 0.3584], ["C", 0.5, 0.8333, 0.3584], ["C", 0.5, 0.3333, 0.3584], ["C", 0.6667, 0.6667, 0.3584], ["C", 0.8333, 0.0, 0.3584], ["C", 0.6667, 0.1667, 0.3584], ["C", 0.8333, 0.5, 0.3584], ["C", 0.0, 0.8333, 0.3584], ["C", 0.0, 0.3333, 0.3584], ["H", 0.1667, 0.6667, 0.3354], ["H", 0.3333, 0.0, 0.3354], ["H", 0.1667, 0.1667, 0.3354], ["H", 0.3333, 0.5, 0.3354], ["H", 0.5, 0.8333, 0.3354], ["H", 0.5, 0.3333, 0.3354], ["H", 0.6667, 0.6667, 0.3354], ["H", 0.8333, 0.0, 0.3354], ["H", 0.6667, 0.1667, 0.3354], ["H", 0.8333, 0.5, 0.3354], ["H", 0.0, 0.8333, 0.3354], ["H", 0.0, 0.3333, 0.3354], ["Si", 0.0013, 0.502, 0.0], ["Si", 0.1642, 0.8351, 0.0008], ["Si", 0.9971, 0.0011, 0.0004], ["Si", 0.1658, 0.3365, 0.0009], ["Si", 0.3326, 0.6657, 0.9994], ["Si", 0.3341, 0.1671, 0.0005], ["Si", 0.5, 0.4998, 0.9993], ["Si", 0.6686, 0.8389, 0.9993], ["Si", 0.4981, 0.0011, 0.9999], ["Si", 0.6647, 0.3315, 0.999], ["Si", 0.8295, 0.6677, 0.0002], ["Si", 0.834, 0.1705, 0.9994], ["C", 0.1667, 0.6679, 0.0134], ["C", 0.3316, 0.0005, 0.0139], ["C", 0.1662, 0.1678, 0.013], ["C", 0.3342, 0.5004, 0.0135], ["C", 0.499, 0.8338, 0.0125], ["C", 0.5005, 0.3337, 0.0132], ["C", 0.6644, 0.6686, 0.0131], ["C", 0.8339, 0.0043, 0.0136], ["C", 0.6664, 0.1675, 0.0132], ["C", 0.8323, 0.5001, 0.0126], ["C", 0.9965, 0.8343, 0.0138], ["C", 0.9999, 0.3362, 0.0137], ["Si", 0.1667, 0.6667, 0.0539], ["Si", 0.3332, 0.0002, 0.0541], ["Si", 0.1666, 0.1668, 0.0539], ["Si", 0.3338, 0.5002, 0.0539], ["Si", 0.4998, 0.8333, 0.0535], ["Si", 0.5004, 0.3334, 0.0538], ["Si", 0.6661, 0.6671, 0.0537], ["Si", 0.8333, 0.0008, 0.054], ["Si", 0.6667, 0.1669, 0.0537], ["Si", 0.833, 0.4997, 0.0537], ["Si", 0.9991, 0.8335, 0.0541], ["Si", 0.9998, 0.3339, 0.0541], ["C", 0.1667, 0.5, 0.0674], ["C", 0.3333, 0.8333, 0.0674], ["C", 0.1667, 1.0, 0.0674], ["C", 0.3333, 0.3333, 0.0674], ["C", 0.5, 0.6667, 0.0674], ["C", 0.5, 0.1667, 0.0674], ["C", 0.6667, 0.5, 0.0674], ["C", 0.8333, 0.8333, 0.0674], ["C", 0.6667, 1.0, 0.0674], ["C", 0.8333, 0.3333, 0.0674], ["C", 0.0, 0.6667, 0.0674], ["C", 0.0, 0.1667, 0.0674], ["Si", 0.1667, 0.5, 0.1081], ["Si", 0.3333, 0.8333, 0.1081], ["Si", 0.1667, 1.0, 0.1081], ["Si", 0.3333, 0.3333, 0.1081], ["Si", 0.5, 0.6667, 0.1081], ["Si", 0.5, 0.1667, 0.1081], ["Si", 0.6667, 0.5, 0.1081], ["Si", 0.8333, 0.8333, 0.1081], ["Si", 0.6667, 1.0, 0.1081], ["Si", 0.8333, 0.3333, 0.1081], ["Si", 0.0, 0.6667, 0.1081], ["Si", 0.0, 0.1667, 0.1081], ["C", 0.1667, 0.6667, 0.1216], ["C", 0.3333, 0.0, 0.1216], ["C", 0.1667, 0.1667, 0.1216], ["C", 0.3333, 0.5, 0.1216], ["C", 0.5, 0.8333, 0.1216], ["C", 0.5, 0.3333, 0.1216], ["C", 0.6667, 0.6667, 0.1216], ["C", 0.8333, 0.0, 0.1216], ["C", 0.6667, 0.1667, 0.1216], ["C", 0.8333, 0.5, 0.1216], ["C", 0.0, 0.8333, 0.1216], ["C", 0.0, 0.3333, 0.1216], ["Si", 0.1667, 0.6667, 0.1621], ["Si", 0.3333, 0.0, 0.1621], ["Si", 0.1667, 0.1667, 0.1621], ["Si", 0.3333, 0.5, 0.1621], ["Si", 0.5, 0.8333, 0.1621], ["Si", 0.5, 0.3333, 0.1621], ["Si", 0.6667, 0.6667, 0.1621], ["Si", 0.8333, 0.0, 0.1621], ["Si", 0.6667, 0.1667, 0.1621], ["Si", 0.8333, 0.5, 0.1621], ["Si", 0.0, 0.8333, 0.1621], ["Si", 0.0, 0.3333, 0.1621], ["C", 1.0, 0.5, 0.1755], ["C", 0.1667, 0.8333, 0.1755], ["C", 0.0, 0.0, 0.1755], ["C", 0.1667, 0.3333, 0.1755], ["C", 0.3333, 0.6667, 0.1755], ["C", 0.3333, 0.1667, 0.1755], ["C", 0.5, 0.5, 0.1755], ["C", 0.6667, 0.8333, 0.1755], ["C", 0.5, 1.0, 0.1755], ["C", 0.6667, 0.3333, 0.1755], ["C", 0.8333, 0.6667, 0.1755], ["C", 0.8333, 0.1667, 0.1755], ["Si", 1.0, 0.5, 0.2161], ["Si", 0.1667, 0.8333, 0.2161], ["Si", 0.0, 0.0, 0.2161], ["Si", 0.1667, 0.3333, 0.2161], ["Si", 0.3333, 0.6667, 0.2161], ["Si", 0.3333, 0.1667, 0.2161], ["Si", 0.5, 0.5, 0.2161], ["Si", 0.6667, 0.8333, 0.2161], ["Si", 0.5, 1.0, 0.2161], ["Si", 0.6667, 0.3333, 0.2161], ["Si", 0.8333, 0.6667, 0.2161], ["Si", 0.8333, 0.1667, 0.2161], ["C", 0.1667, 0.6667, 0.2296], ["C", 0.3333, 0.0, 0.2296], ["C", 0.1667, 0.1667, 0.2296], ["C", 0.3333, 0.5, 0.2296], ["C", 0.5, 0.8333, 0.2296], ["C", 0.5, 0.3333, 0.2296], ["C", 0.6667, 0.6667, 0.2296], ["C", 0.8333, 0.0, 0.2296], ["C", 0.6667, 0.1667, 0.2296], ["C", 0.8333, 0.5, 0.2296], ["C", 0.0, 0.8333, 0.2296], ["C", 0.0, 0.3333, 0.2296], ["H", 0.1667, 0.6667, 0.2526], ["H", 0.3333, 0.0, 0.2526], ["H", 0.1667, 0.1667, 0.2526], ["H", 0.3333, 0.5, 0.2526], ["H", 0.5, 0.8333, 0.2526], ["H", 0.5, 0.3333, 0.2526], ["H", 0.6667, 0.6667, 0.2526], ["H", 0.8333, 0.0, 0.2526], ["H", 0.6667, 0.1667, 0.2526], ["H", 0.8333, 0.5, 0.2526], ["H", 0.0, 0.8333, 0.2526], ["H", 0.0, 0.3333, 0.2526], ["O", 0.6798, 0.3422, 0.6244], ["O", 0.533, 0.1513, 0.7348], ["O", 0.2522, 0.2127, 0.7418], ["Hf", 0.6612, 0.013, 0.6477], ["O", 0.8218, 0.5047, 0.9223], ["O", 0.9685, 0.0234, 0.7198], ["O", 0.9157, 0.2857, 0.7436], ["Hf", 0.8169, 0.8998, 0.9312], ["O", 0.5545, 0.1008, 0.6703], ["Hf", 0.0244, 0.1653, 0.6507], ["O", 0.4231, 0.5068, 0.6762], ["O", 0.8257, 0.6658, 0.9649], ["Hf", 0.2025, 0.5135, 0.9333], ["Hf", 0.289, 0.0728, 0.8329], ["O", 0.3194, 0.644, 0.9648], ["O", 0.6156, 0.4493, 0.8287], ["O", 0.3975, 0.569, 0.8482], ["Hf", 0.831, 0.3221, 0.9352], ["O", 0.4103, 0.4417, 0.7873], ["Hf", 0.1114, 0.7033, 0.8243], ["O", 0.2212, 0.6365, 0.7943], ["O", 0.0033, 0.388, 0.9083], ["O", 0.8345, 0.0688, 0.673], ["Hf", 0.1472, 0.7331, 0.708], ["O", 0.3557, 0.6188, 0.9005], ["Hf", 0.7057, 0.1853, 0.7556], ["O", 0.4902, 0.0102, 0.9655], ["O", 0.6897, 0.8601, 0.9648], ["O", 0.6553, 0.8554, 0.6231], ["O", 0.6828, 0.7429, 0.8453], ["O", 0.2057, 0.8837, 0.8609], ["Hf", 0.577, 0.3413, 0.8667], ["O", 0.7844, 0.3726, 0.7792], ["Hf", 0.5378, 0.5927, 0.8179], ["O", 0.9624, 0.4513, 0.8226], ["O", 0.9538, 0.8057, 0.9134], ["O", 0.7783, 0.3601, 0.8701], ["O", 0.9955, 0.6803, 0.6755], ["O", 0.1228, 0.2621, 0.6892], ["O", 0.1703, 0.8708, 0.6253], ["O", 0.2521, 0.3571, 0.9165], ["O", 0.2109, 0.5889, 0.6907], ["O", 0.5064, 0.4922, 0.9644], ["O", 0.0051, 0.5033, 0.9636], ["O", 0.6787, 0.6996, 0.9179], ["Nb", 0.2345, 0.3164, 0.7735], ["Hf", 0.0925, 0.9596, 0.8884], ["Hf", 0.3834, 0.8269, 0.7799], ["O", 0.6919, 0.0382, 0.7219], ["O", 0.0979, 0.0266, 0.6671], ["O", 0.009, 0.07, 0.9106], ["Nb", 0.7846, 0.9212, 0.7057], ["O", 0.537, 0.5004, 0.8859], ["Hf", 0.026, 0.4669, 0.774], ["O", 0.1309, 0.6025, 0.8612], ["O", 0.3568, 0.1869, 0.6242], ["O", 0.1092, 0.3236, 0.8566], ["O", 0.4955, 0.8514, 0.8623], ["O", 0.3447, 0.8282, 0.7377], ["O", 0.4858, 0.9974, 0.6218], ["O", 0.2069, 0.1609, 0.8043], ["Hf", 0.8035, 0.5526, 0.803], ["Hf", 0.4887, 0.3849, 0.6576], ["O", 0.1903, 0.4336, 0.7491], ["O", 0.2874, 0.9106, 0.8065], ["Hf", 0.0006, 0.6841, 0.9395], ["O", 0.3116, 0.8687, 0.6798], ["O", 0.6722, 0.1612, 0.9137], ["O", 0.9909, 0.4999, 0.6233], ["O", 0.0432, 0.5617, 0.7335], ["Hf", 0.3849, 0.6583, 0.6657], ["O", 0.6623, 0.3276, 0.9632], ["Nb", 0.1813, 0.1071, 0.7072], ["O", 0.531, 0.302, 0.9119], ["Nb", 0.9638, 0.3914, 0.8603], ["O", 0.3574, 0.1833, 0.6819], ["O", 0.3315, 0.1655, 0.9647], ["O", 0.7195, 0.6735, 0.7892], ["O", 0.2538, 0.071, 0.9149], ["O", 0.5567, 0.8492, 0.6802], ["O", 0.6755, 0.4597, 0.6741], ["Hf", 0.4948, 0.9907, 0.7087], ["O", 0.7109, 0.9337, 0.8978], ["O", 0.3512, 0.2555, 0.8585], ["O", 0.8429, 0.1894, 0.9645], ["O", 0.808, 0.8038, 0.6786], ["O", 0.997, 0.0097, 0.9645], ["Hf", 0.0541, 0.3902, 0.7097], ["O", 0.5073, 0.7397, 0.7942], ["Hf", 0.8466, 0.4689, 0.6545], ["Hf", 0.6391, 0.0588, 0.8751], ["O", 0.8444, 0.6644, 0.6234], ["O", 0.6096, 0.9963, 0.778], ["O", 0.1471, 0.8294, 0.9662], ["O", 0.1634, 0.681, 0.9183], ["O", 0.1603, 0.9303, 0.7172], ["O", 0.337, 0.6673, 0.6251], ["O", 0.4234, 0.9592, 0.9037], ["Hf", 0.308, 0.4046, 0.875], ["O", 0.9999, 0.6469, 0.7845], ["O", 0.8763, 0.0052, 0.7983], ["O", 0.0814, 0.0323, 0.8495], ["O", 0.5076, 0.4989, 0.6226], ["O", 0.1558, 0.319, 0.6238], ["Hf", 0.7088, 0.8568, 0.7781], ["O", 0.1605, 0.3364, 0.9653], ["O", 0.9763, 0.9897, 0.6221], ["O", 0.838, 0.1618, 0.8516], ["O", 0.5043, 0.1333, 0.8519], ["O", 0.8409, 0.162, 0.6233], ["O", 0.9231, 0.6772, 0.8349], ["Hf", 0.9605, 0.8205, 0.652], ["Hf", 0.5799, 0.7213, 0.8802], ["Hf", 0.4589, 0.1083, 0.9326], ["O", 0.6931, 0.8022, 0.7376], ["Hf", 0.6308, 0.5004, 0.9318], ["O", 0.9103, 0.3665, 0.6805], ["Hf", 0.3493, 0.028, 0.6508], ["Hf", 0.1694, 0.1742, 0.9405], ["O", 0.0708, 0.3061, 0.7959], ["Hf", 0.0046, 0.1444, 0.8263], ["Hf", 0.3012, 0.7706, 0.8842]]}, "structure_after_r2scan": {"lattice_angstrom": [[9.228, 5.328, 0.0], [-9.228, 5.328, 0.0], [0.0, 0.0, 46.602]], "sites_fractional": [["Si", 0.0001, 0.5004, 0.5884], ["Si", 0.168, 0.8376, 0.5891], ["Si", 0.9965, 0.9971, 0.5868], ["Si", 0.1667, 0.3324, 0.5887], ["Si", 0.334, 0.6652, 0.5896], ["Si", 0.3392, 0.1717, 0.5883], ["Si", 0.5025, 0.5006, 0.5883], ["Si", 0.6654, 0.8342, 0.5878], ["Si", 0.4984, 0.9978, 0.586], ["Si", 0.6697, 0.3356, 0.5893], ["Si", 0.8341, 0.6642, 0.5877], ["Si", 0.8366, 0.1672, 0.5876], ["C", 0.1685, 0.6694, 0.5762], ["C", 0.3335, 0.002, 0.5746], ["C", 0.1678, 0.1656, 0.5754], ["C", 0.3336, 0.4991, 0.5754], ["C", 0.4981, 0.8311, 0.5742], ["C", 0.5035, 0.335, 0.5746], ["C", 0.6685, 0.6683, 0.5751], ["C", 0.8327, 0.9999, 0.5738], ["C", 0.6681, 0.167, 0.5753], ["C", 0.8338, 0.4992, 0.5743], ["C", 0.0005, 0.8325, 0.5747], ["C", 0.0018, 0.3342, 0.5748], ["Si", 0.1671, 0.6674, 0.5348], ["Si", 0.3328, 0.0002, 0.534], ["Si", 0.1672, 0.1666, 0.5344], ["Si", 0.333, 0.4997, 0.5346], ["Si", 0.4992, 0.8323, 0.5339], ["Si", 0.5008, 0.3336, 0.5342], ["Si", 0.667, 0.667, 0.5343], ["Si", 0.8329, 0.9999, 0.5337], ["Si", 0.6673, 0.1673, 0.5343], ["Si", 0.8329, 0.4995, 0.5341], ["Si", 0.0002, 0.8329, 0.534], ["Si", 0.0003, 0.3334, 0.5342], ["C", 0.1667, 0.5, 0.5206], ["C", 0.3333, 0.8333, 0.5206], ["C", 0.1667, 1.0, 0.5206], ["C", 0.3333, 0.3333, 0.5206], ["C", 0.5, 0.6667, 0.5206], ["C", 0.5, 0.1667, 0.5206], ["C", 0.6667, 0.5, 0.5206], ["C", 0.8333, 0.8333, 0.5206], ["C", 0.6667, 1.0, 0.5206], ["C", 0.8333, 0.3333, 0.5206], ["C", 0.0, 0.6667, 0.5206], ["C", 0.0, 0.1667, 0.5206], ["Si", 0.1667, 0.5, 0.48], ["Si", 0.3333, 0.8333, 0.48], ["Si", 0.1667, 1.0, 0.48], ["Si", 0.3333, 0.3333, 0.48], ["Si", 0.5, 0.6667, 0.48], ["Si", 0.5, 0.1667, 0.48], ["Si", 0.6667, 0.5, 0.48], ["Si", 0.8333, 0.8333, 0.48], ["Si", 0.6667, 1.0, 0.48], ["Si", 0.8333, 0.3333, 0.48], ["Si", 0.0, 0.6667, 0.48], ["Si", 0.0, 0.1667, 0.48], ["C", 0.1667, 0.6667, 0.4665], ["C", 0.3333, 0.0, 0.4665], ["C", 0.1667, 0.1667, 0.4665], ["C", 0.3333, 0.5, 0.4665], ["C", 0.5, 0.8333, 0.4665], ["C", 0.5, 0.3333, 0.4665], ["C", 0.6667, 0.6667, 0.4665], ["C", 0.8333, 0.0, 0.4665], ["C", 0.6667, 0.1667, 0.4665], ["C", 0.8333, 0.5, 0.4665], ["C", 0.0, 0.8333, 0.4665], ["C", 0.0, 0.3333, 0.4665], ["Si", 0.1667, 0.6667, 0.4259], ["Si", 0.3333, 0.0, 0.4259], ["Si", 0.1667, 0.1667, 0.4259], ["Si", 0.3333, 0.5, 0.4259], ["Si", 0.5, 0.8333, 0.4259], ["Si", 0.5, 0.3333, 0.4259], ["Si", 0.6667, 0.6667, 0.4259], ["Si", 0.8333, 0.0, 0.4259], ["Si", 0.6667, 0.1667, 0.4259], ["Si", 0.8333, 0.5, 0.4259], ["Si", 0.0, 0.8333, 0.4259], ["Si", 0.0, 0.3333, 0.4259], ["C", 1.0, 0.5, 0.4126], ["C", 0.1667, 0.8333, 0.4126], ["C", 0.0, 0.0, 0.4126], ["C", 0.1667, 0.3333, 0.4126], ["C", 0.3333, 0.6667, 0.4126], ["C", 0.3333, 0.1667, 0.4126], ["C", 0.5, 0.5, 0.4126], ["C", 0.6667, 0.8333, 0.4126], ["C", 0.5, 1.0, 0.4126], ["C", 0.6667, 0.3333, 0.4126], ["C", 0.8333, 0.6667, 0.4126], ["C", 0.8333, 0.1667, 0.4126], ["Si", 1.0, 0.5, 0.3719], ["Si", 0.1667, 0.8333, 0.3719], ["Si", 0.0, 0.0, 0.3719], ["Si", 0.1667, 0.3333, 0.3719], ["Si", 0.3333, 0.6667, 0.3719], ["Si", 0.3333, 0.1667, 0.3719], ["Si", 0.5, 0.5, 0.3719], ["Si", 0.6667, 0.8333, 0.3719], ["Si", 0.5, 1.0, 0.3719], ["Si", 0.6667, 0.3333, 0.3719], ["Si", 0.8333, 0.6667, 0.3719], ["Si", 0.8333, 0.1667, 0.3719], ["C", 0.1667, 0.6667, 0.3584], ["C", 0.3333, 0.0, 0.3584], ["C", 0.1667, 0.1667, 0.3584], ["C", 0.3333, 0.5, 0.3584], ["C", 0.5, 0.8333, 0.3584], ["C", 0.5, 0.3333, 0.3584], ["C", 0.6667, 0.6667, 0.3584], ["C", 0.8333, 0.0, 0.3584], ["C", 0.6667, 0.1667, 0.3584], ["C", 0.8333, 0.5, 0.3584], ["C", 0.0, 0.8333, 0.3584], ["C", 0.0, 0.3333, 0.3584], ["H", 0.1667, 0.6667, 0.3354], ["H", 0.3333, 0.0, 0.3354], ["H", 0.1667, 0.1667, 0.3354], ["H", 0.3333, 0.5, 0.3354], ["H", 0.5, 0.8333, 0.3354], ["H", 0.5, 0.3333, 0.3354], ["H", 0.6667, 0.6667, 0.3354], ["H", 0.8333, 0.0, 0.3354], ["H", 0.6667, 0.1667, 0.3354], ["H", 0.8333, 0.5, 0.3354], ["H", 0.0, 0.8333, 0.3354], ["H", 0.0, 0.3333, 0.3354], ["Si", 0.001, 0.4994, 0.0001], ["Si", 0.1638, 0.8326, 0.0006], ["Si", 0.9963, 0.9984, 0.0005], ["Si", 0.1652, 0.334, 0.0009], ["Si", 0.3321, 0.6634, 0.9993], ["Si", 0.3338, 0.165, 0.0005], ["Si", 0.4996, 0.4977, 0.9992], ["Si", 0.6679, 0.8361, 0.9992], ["Si", 0.4977, 0.9988, 1.0], ["Si", 0.6647, 0.3299, 0.9992], ["Si", 0.8293, 0.6655, 0.0002], ["Si", 0.8333, 0.168, 0.9997], ["C", 0.1665, 0.6661, 0.0132], ["C", 0.3312, 0.9985, 0.0138], ["C", 0.1658, 0.1658, 0.0129], ["C", 0.3337, 0.4984, 0.0133], ["C", 0.4988, 0.8317, 0.0123], ["C", 0.5001, 0.3319, 0.0132], ["C", 0.6643, 0.6666, 0.013], ["C", 0.833, 0.0018, 0.0135], ["C", 0.6659, 0.1655, 0.0132], ["C", 0.8324, 0.4986, 0.0125], ["C", 0.9965, 0.8323, 0.0136], ["C", 0.9996, 0.3339, 0.0137], ["Si", 0.1666, 0.6664, 0.0538], ["Si", 0.3329, 0.9997, 0.0541], ["Si", 0.1665, 0.1664, 0.0539], ["Si", 0.3337, 0.4998, 0.0538], ["Si", 0.4997, 0.8328, 0.0534], ["Si", 0.5002, 0.333, 0.0538], ["Si", 0.666, 0.6667, 0.0537], ["Si", 0.8331, 0.0004, 0.0539], ["Si", 0.6665, 0.1665, 0.0538], ["Si", 0.8331, 0.4995, 0.0537], ["Si", 0.999, 0.8331, 0.0541], ["Si", 0.9998, 0.3336, 0.0541], ["C", 0.1667, 0.5, 0.0674], ["C", 0.3333, 0.8333, 0.0674], ["C", 0.1667, 1.0, 0.0674], ["C", 0.3333, 0.3333, 0.0674], ["C", 0.5, 0.6667, 0.0674], ["C", 0.5, 0.1667, 0.0674], ["C", 0.6667, 0.5, 0.0674], ["C", 0.8333, 0.8333, 0.0674], ["C", 0.6667, 1.0, 0.0674], ["C", 0.8333, 0.3333, 0.0674], ["C", 0.0, 0.6667, 0.0674], ["C", 0.0, 0.1667, 0.0674], ["Si", 0.1667, 0.5, 0.1081], ["Si", 0.3333, 0.8333, 0.1081], ["Si", 0.1667, 1.0, 0.1081], ["Si", 0.3333, 0.3333, 0.1081], ["Si", 0.5, 0.6667, 0.1081], ["Si", 0.5, 0.1667, 0.1081], ["Si", 0.6667, 0.5, 0.1081], ["Si", 0.8333, 0.8333, 0.1081], ["Si", 0.6667, 1.0, 0.1081], ["Si", 0.8333, 0.3333, 0.1081], ["Si", 0.0, 0.6667, 0.1081], ["Si", 0.0, 0.1667, 0.1081], ["C", 0.1667, 0.6667, 0.1216], ["C", 0.3333, 0.0, 0.1216], ["C", 0.1667, 0.1667, 0.1216], ["C", 0.3333, 0.5, 0.1216], ["C", 0.5, 0.8333, 0.1216], ["C", 0.5, 0.3333, 0.1216], ["C", 0.6667, 0.6667, 0.1216], ["C", 0.8333, 0.0, 0.1216], ["C", 0.6667, 0.1667, 0.1216], ["C", 0.8333, 0.5, 0.1216], ["C", 0.0, 0.8333, 0.1216], ["C", 0.0, 0.3333, 0.1216], ["Si", 0.1667, 0.6667, 0.1621], ["Si", 0.3333, 0.0, 0.1621], ["Si", 0.1667, 0.1667, 0.1621], ["Si", 0.3333, 0.5, 0.1621], ["Si", 0.5, 0.8333, 0.1621], ["Si", 0.5, 0.3333, 0.1621], ["Si", 0.6667, 0.6667, 0.1621], ["Si", 0.8333, 0.0, 0.1621], ["Si", 0.6667, 0.1667, 0.1621], ["Si", 0.8333, 0.5, 0.1621], ["Si", 0.0, 0.8333, 0.1621], ["Si", 0.0, 0.3333, 0.1621], ["C", 1.0, 0.5, 0.1755], ["C", 0.1667, 0.8333, 0.1755], ["C", 0.0, 0.0, 0.1755], ["C", 0.1667, 0.3333, 0.1755], ["C", 0.3333, 0.6667, 0.1755], ["C", 0.3333, 0.1667, 0.1755], ["C", 0.5, 0.5, 0.1755], ["C", 0.6667, 0.8333, 0.1755], ["C", 0.5, 1.0, 0.1755], ["C", 0.6667, 0.3333, 0.1755], ["C", 0.8333, 0.6667, 0.1755], ["C", 0.8333, 0.1667, 0.1755], ["Si", 1.0, 0.5, 0.2161], ["Si", 0.1667, 0.8333, 0.2161], ["Si", 0.0, 0.0, 0.2161], ["Si", 0.1667, 0.3333, 0.2161], ["Si", 0.3333, 0.6667, 0.2161], ["Si", 0.3333, 0.1667, 0.2161], ["Si", 0.5, 0.5, 0.2161], ["Si", 0.6667, 0.8333, 0.2161], ["Si", 0.5, 1.0, 0.2161], ["Si", 0.6667, 0.3333, 0.2161], ["Si", 0.8333, 0.6667, 0.2161], ["Si", 0.8333, 0.1667, 0.2161], ["C", 0.1667, 0.6667, 0.2296], ["C", 0.3333, 0.0, 0.2296], ["C", 0.1667, 0.1667, 0.2296], ["C", 0.3333, 0.5, 0.2296], ["C", 0.5, 0.8333, 0.2296], ["C", 0.5, 0.3333, 0.2296], ["C", 0.6667, 0.6667, 0.2296], ["C", 0.8333, 0.0, 0.2296], ["C", 0.6667, 0.1667, 0.2296], ["C", 0.8333, 0.5, 0.2296], ["C", 0.0, 0.8333, 0.2296], ["C", 0.0, 0.3333, 0.2296], ["H", 0.1667, 0.6667, 0.2526], ["H", 0.3333, 0.0, 0.2526], ["H", 0.1667, 0.1667, 0.2526], ["H", 0.3333, 0.5, 0.2526], ["H", 0.5, 0.8333, 0.2526], ["H", 0.5, 0.3333, 0.2526], ["H", 0.6667, 0.6667, 0.2526], ["H", 0.8333, 0.0, 0.2526], ["H", 0.6667, 0.1667, 0.2526], ["H", 0.8333, 0.5, 0.2526], ["H", 0.0, 0.8333, 0.2526], ["H", 0.0, 0.3333, 0.2526], ["O", 0.6764, 0.3434, 0.6247], ["O", 0.5417, 0.1404, 0.7342], ["O", 0.2598, 0.2021, 0.7415], ["Hf", 0.6646, 0.0018, 0.6474], ["O", 0.8211, 0.4986, 0.9217], ["O", 0.9779, 0.0159, 0.7195], ["O", 0.9203, 0.2751, 0.7421], ["Hf", 0.8159, 0.8899, 0.9316], ["O", 0.5605, 0.0916, 0.6704], ["Hf", 0.0277, 0.1592, 0.6505], ["O", 0.4284, 0.4899, 0.676], ["O", 0.8261, 0.6616, 0.9646], ["Hf", 0.2039, 0.5072, 0.9337], ["Hf", 0.289, 0.057, 0.8331], ["O", 0.3192, 0.6405, 0.9646], ["O", 0.6178, 0.4371, 0.8293], ["O", 0.3991, 0.5572, 0.848], ["Hf", 0.8279, 0.3155, 0.9354], ["O", 0.4139, 0.4271, 0.7875], ["Hf", 0.1119, 0.6872, 0.8241], ["O", 0.2225, 0.6232, 0.7936], ["O", 0.0005, 0.379, 0.9078], ["O", 0.8377, 0.0554, 0.6727], ["Hf", 0.1536, 0.7237, 0.7073], ["O", 0.3563, 0.6097, 0.9004], ["Hf", 0.7112, 0.1697, 0.755], ["O", 0.4899, 0.0051, 0.9655], ["O", 0.688, 0.8531, 0.9646], ["O", 0.6574, 0.8466, 0.6226], ["O", 0.6833, 0.732, 0.8455], ["O", 0.2046, 0.8724, 0.8613], ["Hf", 0.5742, 0.3282, 0.8671], ["O", 0.7896, 0.355, 0.7793], ["Hf", 0.5405, 0.5802, 0.8181], ["O", 0.9629, 0.4384, 0.8234], ["O", 0.9544, 0.7983, 0.9133], ["O", 0.771, 0.3347, 0.8699], ["O", 0.002, 0.6705, 0.6748], ["O", 0.1308, 0.2526, 0.6891], ["O", 0.1732, 0.8648, 0.625], ["O", 0.2491, 0.3479, 0.9163], ["O", 0.2224, 0.5826, 0.6901], ["O", 0.5054, 0.4886, 0.9642], ["O", 0.0031, 0.4976, 0.9634], ["O", 0.6793, 0.6907, 0.9177], ["Nb", 0.2386, 0.3022, 0.7734], ["Hf", 0.0908, 0.9533, 0.8884], ["Hf", 0.3864, 0.8131, 0.7798], ["O", 0.696, 0.0219, 0.7216], ["O", 0.1066, 0.0212, 0.6666], ["O", 0.0074, 0.062, 0.9103], ["Nb", 0.795, 0.9109, 0.7058], ["O", 0.5357, 0.4894, 0.8861], ["Hf", 0.0284, 0.4529, 0.7733], ["O", 0.1332, 0.5899, 0.8613], ["O", 0.3603, 0.1811, 0.6241], ["O", 0.1099, 0.3119, 0.8564], ["O", 0.4954, 0.842, 0.8626], ["O", 0.3487, 0.817, 0.7375], ["O", 0.4909, 0.9928, 0.6216], ["O", 0.2077, 0.1482, 0.8041], ["Hf", 0.8043, 0.5349, 0.8029], ["Hf", 0.5028, 0.3774, 0.6561], ["O", 0.1952, 0.4201, 0.749], ["O", 0.2906, 0.8967, 0.8067], ["Hf", 0.0005, 0.6772, 0.9395], ["O", 0.3143, 0.8643, 0.6796], ["O", 0.6701, 0.1514, 0.9144], ["O", 0.9911, 0.4954, 0.6229], ["O", 0.0524, 0.5526, 0.7331], ["Hf", 0.3927, 0.6414, 0.6643], ["O", 0.6642, 0.3266, 0.9633], ["Nb", 0.1934, 0.1015, 0.7063], ["O", 0.531, 0.2925, 0.9122], ["Nb", 0.9632, 0.3755, 0.8612], ["O", 0.3676, 0.1768, 0.6816], ["O", 0.3308, 0.1617, 0.9647], ["O", 0.722, 0.6591, 0.7897], ["O", 0.2521, 0.0637, 0.9149], ["O", 0.5559, 0.835, 0.6794], ["O", 0.6859, 0.4547, 0.6749], ["Hf", 0.4996, 0.9779, 0.708], ["O", 0.7105, 0.9251, 0.898], ["O", 0.3491, 0.2428, 0.8589], ["O", 0.8416, 0.185, 0.9647], ["O", 0.8156, 0.7947, 0.6782], ["O", 0.9957, 0.0042, 0.9645], ["Hf", 0.0659, 0.3832, 0.7094], ["O", 0.5087, 0.7233, 0.7935], ["Hf", 0.8548, 0.4619, 0.6551], ["Hf", 0.6394, 0.0494, 0.8759], ["O", 0.8475, 0.6633, 0.6231], ["O", 0.6112, 0.9798, 0.7774], ["O", 0.1464, 0.8247, 0.9659], ["O", 0.1626, 0.6722, 0.9182], ["O", 0.1664, 0.9223, 0.7164], ["O", 0.3396, 0.6631, 0.6247], ["O", 0.4224, 0.9506, 0.9037], ["Hf", 0.3079, 0.3941, 0.8751], ["O", 0.9994, 0.6299, 0.7844], ["O", 0.8766, 0.9925, 0.798], ["O", 0.0798, 0.019, 0.8489], ["O", 0.5092, 0.4987, 0.6228], ["O", 0.1561, 0.3151, 0.6239], ["Hf", 0.7112, 0.8406, 0.7778], ["O", 0.1596, 0.3313, 0.9652], ["O", 0.9798, 0.986, 0.6222], ["O", 0.8405, 0.1487, 0.8518], ["O", 0.5003, 0.1206, 0.8516], ["O", 0.8404, 0.1571, 0.6234], ["O", 0.9242, 0.6622, 0.8345], ["Hf", 0.9694, 0.8147, 0.6513], ["Hf", 0.5793, 0.7117, 0.8803], ["Hf", 0.4552, 0.0988, 0.9327], ["O", 0.7045, 0.7892, 0.7375], ["Hf", 0.6304, 0.492, 0.9321], ["O", 0.9239, 0.3568, 0.6794], ["Hf", 0.355, 0.0198, 0.65], ["Hf", 0.1673, 0.1668, 0.9408], ["O", 0.0727, 0.2933, 0.7953], ["Hf", 0.0064, 0.132, 0.8257], ["Hf", 0.3003, 0.7613, 0.8844]]}, "definitions": "The barrier for holes is the channel's valence edge less the insulator's, and that for electrons is the insulator's conduction edge less the channel's. By our own rule, the glass's valence edge passes over one filled level for every 20 anions, which in oxides usually puts it 0.2 to 0.7 eV under the highest, and with nitrogen can put it further. Its conduction edge passes over up to as many empty levels that are spread over fewer than ten atoms.", "run_times": ["r²SCAN and HSE06 on the channel's crystal (8 atoms): 8 s on 16 vCPUs (Intel Xeon).", "melt, quench and vibrations of the glass with PET-MAD, 6 runs (110 atoms): 1,547 to 1,748 s each on 4 vCPUs (AMD EPYC).", "r²SCAN relaxation of the glass in the DFT code, 6 runs (110 atoms): 543 to 1,457 s each on 16 vCPUs (Intel Xeon).", "levels of the glass in the DFT code, once with HSE06 and twice with dielectric-dependent PBE0, 6 runs (110 atoms): 823 to 1,585 s each on 16 vCPUs (Intel Xeon).", "melt and quench of the insulator on the channel with PET-MAD, 10 runs (290 atoms): 942 to 1,781 s each on 16 vCPUs (AMD EPYC, Intel Xeon).", "r²SCAN relaxation of the stack in the DFT code, 10 runs (386 atoms): 286 to 1,109 s each on 16 vCPUs (Intel Xeon)."]}